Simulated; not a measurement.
{"formula": "Cr2S3", "space_group": "R-3c", "property": "refractive index and optical absorption", "method": {"name": "r²SCAN by independent particles, moved to HSE06's gap, without excitons, local fields, phonons or spin–orbit coupling", "program": "dft", "known_error": "We have no test on magnets, and in our tests on 54 other crystals with direct gaps over 1.2 eV, it missed the refractive index measured below the gap by 3% on average."}, "notes": ["In a magnet one shift for all transitions is crude, and those within an ion's own shell, which colour many such crystals, are missing.", "HSE06 can open a false gap in a magnetic chalcogenide, pnictide or intermetallic compound of V, Cr, Fe, Co or Ni that is really a metal, or make a real gap far too wide: in one of our tests three times the measured one.", "The onsets share the error of HSE06's gap. In our tests on 44 magnetic insulators of 3d metals, HSE06 missed the measured gap, mostly an edge of absorption, by 0.7 eV on average, and was usually too wide.", "The remaining notes are on the crystal's structure and ground state.", "r²SCAN can choose the wrong magnetic order, or give one to a crystal that really has none."], "caution": "The crystal's structure or ground state is in some doubt; see the notes after the results.", "values": {"refractive_index_at_long_wavelengths": 3.26, "electronic_permittivity": 10.6, "refractive_index_at_589_nm": 4.35, "refractive_index_at_589_nm_by_polarisation": {"across c": 4.16, "along c": 4.72}, "birefringence_at_long_wavelengths": 0.06, "birefringence_at_589_nm": 0.569, "abbe_number": null, "onset_of_direct_absorption_at_1_per_μm_eV": 1.81, "onset_above_band_gap_eV": 0.33, "onset_of_direct_absorption_at_10_per_μm_eV": 2.03, "direct_absorption_at_589_nm_per_μm": 19, "efficiency_of_an_ideal_solar_cell_0.5_μm_thick_by_direct_absorption_percent": 21.6}, "structure": {"cell": {"a": 6.036, "c": 16.265}, "sites": [["Cr", "12c", 0, 0, 0.1536], ["S", "18e", 0.3065, 0, 0.25]], "relaxed_in": "r²SCAN", "starting_structure": "a guess, made by putting other elements into a known structure and scaling its cell"}, "ground_state": {"method": "r²SCAN", "program": "dft", "energy_above_hull_meV_per_atom": 7, "magnetic_order": "ferromagnetic"}, "notes_on_the_results": {"notes": ["Every transition is moved up by 0.58 eV, which makes the least direct gap 1.59 eV, as in HSE06. The band gap in HSE06 is 1.48 eV, and without phonons nothing is absorbed between the two.", "The transition across r²SCAN's least direct gap, at Γ, is forbidden or nearly so: its Kane energy 2|p|²/m is under 0.01 eV. The first transition at that point whose mean Kane energy is 1 eV or more lies 0.41 eV higher.", "Some polarisation reaches 1 per μm at 1.78 eV, and at 1.93 eV all of them do, a spread of 0.15 eV. By axis, it is first reached at 1.78 eV across c and 1.93 eV along c.", "Up to 9 eV, the mean ε₂, smoothed by 0.1 eV, has a peak of 14 at 3.3 eV.", "Light of 589 nm lies above the direct gap, so the index there is the real part of a complex one, which we haven't tested and which can change fast with the wavelength. The mean index doesn't rise from 656 nm to 486, where it is 4.10 and 3.66, so it has no Abbe number.", "Sunlight (AM1.5G) offers 29.8 mA/cm² above the band gap of 1.48 eV, of which a film 500 nm thick on a mirror, with no reflection at its front, absorbs 20.1 by direct transitions. With only the radiative loss of a perfect absorber with that gap, a film's efficiency would be 21.6%.", "The remaining notes are on the crystal's structure and ground state.", "The crystal lies 7 meV per atom above another structure of this formula, a measured one (COD 9007441) in space group R-3.", "Without a U, the gap in r²SCAN of a compound with moments on an open d shell can be several times too narrow."]}, "run_times": {"this_property": ["HSE06 single point with band energies (10 atoms, 50 k-points, bands at 2 k-points, spin-polarised): 26 s on 16 vCPUs (AMD EPYC).", "r²SCAN single point with independent-particle optics (10 atoms, 6×6×6 k-mesh, 107 bands, k·p interpolation between the k-points, spin-polarised): 68 s on 4 vCPUs (AMD EPYC).", "r²SCAN single point with independent-particle optics (10 atoms, 6×6×6 k-mesh, 1 k-point for the optics, 35 empty bands, spin-polarised): 33 s on 4 vCPUs (AMD EPYC).", "Together these used 14 vCPU-minutes."]}}